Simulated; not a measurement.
{"formula": "CuCoMnO4", "space_group": "C222_1", "property": "altermagnetism and spin splitting", "method": {"name": "r²SCAN+U (U = 3 eV on Cu, 2.3 eV on Co and 1.7 eV on Mn)", "program": "dft", "known_error": "Its classing of a given order agreed with a second analysis for all 137 antiferromagnets in our tests, and r²SCAN overstated the largest splitting by 40% in the one metal that we set against photoemission (Yang et al., arXiv:2405.12575)."}, "notes": ["These values belong to the calculated collinear order, which may well not be the real one, and another order would have others.", "The remaining notes are on the crystal's structure and ground state.", "In our tests on ten oxides and oxychlorides of divalent Cu, the gap in r²SCAN with a U missed measured ones by 0.4 eV on average, and was from 1.0 too narrow to 0.4 too wide.", "r²SCAN+U can choose the wrong magnetic order, or give one to a crystal that really has none.", "Where Cu is beyond divalent, the gap and the moments can be false: r²SCAN with a U gave both to LaCuO₃, whose films are paramagnetic metals (Wang et al., arXiv:2504.07369, 2025).", "With a U, an order of the d orbitals can distort a crystal far more than it really does."], "structure": {"cell": {"a": 8.165, "b": 8.683, "c": 8.12}, "sites": [["Cu", "8c", 0.1234, 0.1284, 0.1234], ["Co", "4a", 0.7628, 0, 0], ["Co", "4b", 0, 0.7412, 0.25], ["Mn", "8c", 0.1274, 0.3793, 0.3726], ["O", "8c", 0.1094, 0.3895, 0.1429], ["O", "8c", 0.114, 0.1582, 0.372], ["O", "8c", 0.1347, 0.3969, 0.6094], ["O", "8c", 0.1446, 0.129, 0.878]], "relaxed_in": "r²SCAN+U (U = 3 eV on Cu, 2.3 eV on Co and 1.7 eV on Mn)", "starting_structure": "a calculated one from the Open Quantum Materials Database"}, "values": {"is_altermagnet": true, "largest_spin_moment_within_a_sphere_μB": 2.62, "wave_type": "d", "mean_splitting_in_the_top_1_eV_of_filled_states_eV": 0.017, "mean_splitting_in_the_bottom_1_eV_of_empty_states_eV": 0.01, "largest_splitting_in_those_filled_states_eV": 0.139, "is_clearly_below_other_sorts_of_order": false, "best_other_order_less_best_altermagnet_meV_per_magnetic_atom": null}, "ground_state": {"method": "r²SCAN+U", "program": "dft", "energy_above_hull_meV_per_atom": 24, "magnetic_order": "antiferromagnetic"}, "notes_on_the_results": {"notes": ["In the calculated order, spins are parallel out to 2.88 Å, and opposed in all of the Mn–Mn pairs at 2.95 Å and in all of the Cu–Mn pairs at 2.98 Å. The real crystal's pattern can be another.", "It is an altermagnet, of d-wave type. No translation or inversion takes one spin's atoms to the other's, but a twofold screw rotation does. So the two spins' bands are split, with a sign that changes across two surfaces through Γ. Of the orders that were searched, the best that isn't an altermagnet came out no higher than it. That compares the best order of each sort on the structure and k-points of the search's rougher runs, and so leaves out what each gains by relaxing. An order that alternates from cell to cell is no altermagnet. For each of the 7 distinct ways to double the cell, the one that is most like this order was also run, with no atom moved from this order's own relaxed structure. The lowest of those, which alternates across the (001) planes, lies 3.3 meV per Cu or Co or Mn atom higher.", "The splittings leave out spin–orbit coupling, and are between each band and the same band of the other spin at its k-point. A mean splitting is over a mesh of 251 k-points that is skewed to keep off the planes where symmetry allows no splitting. The largest splitting found in the top 1 eV of the filled states is 0.14 eV, between −0.71 and −0.57 eV from the valence top, at a point near k = (0.13, 0.42, 0.22). Bands are paired in order of energy, which understates a splitting where they cross. Here k is in the reciprocal axes of the conventional cell.", "Its class and wave type belong to the distorted crystal, and can be others in space group P4_122, with which the relaxation began.", "The remaining notes are on the crystal's structure and ground state.", "The crystal's relaxation began in space group P4_122 with 28 atoms in the primitive cell, and didn't keep that symmetry."]}, "run_times": {"this_property": ["r²SCAN+U single point with band energies (28 atoms, 150 k-points, bands at 125 k-points, spin-polarised): 3.5 min on 16 vCPUs (Intel Xeon).", "r²SCAN+U single point, 8 runs (spin-polarised): from 47 s to 3.5 min (both of those: 56 atoms, 32 k-points) on 16 vCPUs, summing to 17 min.", "Together these used 5.5 vCPU-hours."]}}